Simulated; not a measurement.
{"formula": "NiCl2", "space_group": "R-3m", "property": "infrared spectrum", "method": {"name": "r²SCAN+U+rVV10 (U = 2.4 eV on Ni), from the harmonic vibrations at Γ and the Born charges, with those charges from Berry phases, and with the electronic permittivity in HSE06", "program": "dft", "known_error": "In our tests of r²SCAN on 200 measured infrared and Raman lines of 41 crystals, half of the frequencies were within 1.6% and nine in ten within 7%, soft ones worst, but no intensity was compared with a measurement; none of those tests was on a magnet."}, "notes": ["By symmetry, the optical modes are A1g + Eg, seen in Raman spectra alone; and A2u + Eu, seen in infrared spectra alone.", "Only a few kinds of bond are examined in naming a mode's motion, so it may also stretch others.", "The lines are at their harmonic, transverse frequencies. Stability away from Γ wasn't calculated. Intensities are areas, averaged over directions and for a mole of the formula as it's written. A relative one has the largest as 100, and is null where symmetry forbids the line. Brackets give the direction of the field that is absorbed. Only the main shares of the kinetic energy are given.", "The remaining notes are on the crystal's structure and ground state.", "In our tests on five chlorides and bromides, the gap in r²SCAN with a U was up to 1.5 eV too narrow.", "r²SCAN+U+rVV10 can choose the wrong magnetic order, or give one to a crystal that really has none."], "caution": "Some of these results are doubtful; see the notes after them.", "values": {"infrared_active_lines": 2, "strongest_line_cm-1": 225, "its_intensity_km_per_mol": 293, "total_intensity_km_per_mol": 330, "highest_polar_longitudinal_frequency_cm-1": 301, "lines": [{"frequency_cm-1": 173, "symmetry": "Eg", "relative_intensity": null, "raman_active": true, "kinetic_energy": "Cl 100%"}, {"frequency_cm-1": 225, "symmetry": "Eu (⊥ c)", "relative_intensity": 100, "raman_active": false, "kinetic_energy": "Ni 55%, Cl 45%", "motion": "stretches Ni–Cl"}, {"frequency_cm-1": 271, "symmetry": "A1g", "relative_intensity": null, "raman_active": true, "kinetic_energy": "Cl 100%"}, {"frequency_cm-1": 283, "symmetry": "A2u (∥ c)", "relative_intensity": 13, "raman_active": false, "kinetic_energy": "Ni 55%, Cl 45%", "motion": "stretches Ni–Cl"}]}, "structure": {"cell": {"a": 3.467, "c": 17.229}, "sites": [["Ni", "3a", 0, 0, 0], ["Cl", "6c", 0, 0, 0.2562]], "relaxed_in": "r²SCAN+U+rVV10 (U = 2.4 eV on Ni)", "starting_structure": "a measured one from the Crystallography Open Database"}, "ground_state": {"method": "r²SCAN+U+rVV10", "program": "dft", "energy_above_hull_meV_per_atom": 0, "magnetic_order": "antiferromagnetic"}, "notes_on_the_results": {"notes": ["Those differ slightly, which adds to the error of any difference between the runs, and can by itself fail a check.", "The field's k-mesh was a little too coarse. So HSE06's response is corrected by half of the change that PBEsol+U shows from that mesh to a converged one, since HSE06's electronic permittivity changed by about that share in our tests. Uncorrected, the mean electronic permittivity is 3.56. In our tests HSE06's electronic permittivity was 5% below the measured one in MnO, and 7 to 25% below PBEsol+U's in four oxides.", "The Born charges, as means over directions and each element's atoms, are 1.83 for Ni and −0.92 for Cl. A line's dipole needn't follow from the mean Born charges, since their principal values run from 1.10 to 2.20 for Ni and from −1.10 to −0.55 for Cl."]}, "run_times": {"this_property": ["r²SCAN+U+rVV10 finite-difference Γ-point phonons with their ground state (6 atoms, 100 k-points, spin-polarised): 18 s on 16 vCPUs (AMD EPYC).", "r²SCAN+U+rVV10 single point with Berry-phase polarisation (6 atoms, 7×7×7 k-mesh, spin-polarised): 9 s on 4 vCPUs (AMD EPYC).", "r²SCAN+U+rVV10 single point with Berry-phase polarisation, 3 runs (6 atoms, 7×7×7 k-mesh, spin-polarised): 12 to 13 s each on 16 vCPUs (AMD EPYC), summing to 38 s.", "HSE06 single point (6 atoms, 25 k-points, spin-polarised): 6 s on 16 vCPUs (AMD EPYC).", "HSE06 DFPT permittivity and Born charges with their ground state (6 atoms, 25 k-points, spin-polarised): 6.0 min on 16 vCPUs (AMD EPYC).", "PBEsol+U single point, 2 runs (6 atoms, spin-polarised): 5 s (100 k-points) and 8 s (432 k-points) on 4 vCPUs (AMD EPYC).", "PBEsol+U single point with band energies, 3 runs (6 atoms, 432 k-points, spin-polarised): from 9 s (bands at 37 k-points) to 14 s (bands at 61 k-points) on 4 vCPUs (AMD EPYC), summing to 34 s.", "PBEsol+U DFPT permittivity and Born charges with their ground state (6 atoms, 25 k-points, spin-polarised): 31 s on 4 vCPUs (AMD EPYC).", "PBEsol+U DFPT permittivity and Born charges with their ground state (6 atoms, 128 k-points, further k-points of its own for the field's response, spin-polarised): 30 s on 4 vCPUs (AMD EPYC).", "Together these used 2.0 vCPU-hours."]}}